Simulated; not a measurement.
{"formula": "Zr3N4", "space_group": "R-3m", "property": "effective masses", "method": {"name": "r²SCAN without spin–orbit coupling or phonons, as the bare bands' conductivity masses, averaged over each edge's carriers at 300 K", "program": "The DFT code and BoltzTraP2 26.3.1", "known_error": "In our tests against HSE06 with spin–orbit coupling, r²SCAN's mean masses were 8% off for the electrons of 12 semiconductors and 13% off for the holes of nine, which were mostly too light."}, "notes": ["A carrier's mass is the harmonic mean over directions.", "The distance to the next band is the least at one k-point, among the states within 0.1 eV of the edge.", "Coordinates of k are in the reciprocal axes of the conventional cell.", "The remaining notes are on the crystal's structure and ground state.", "The gap in r²SCAN is typically 20 to 30% too narrow, by our tests."], "caution": "The crystal's structure or ground state is in some doubt; see the notes after the results.", "values": {"electron_mass_mₑ": 0.82, "electron_masses_by_direction_mₑ": {"in the ab plane": 0.78, "along c": 0.91}, "electron_density_of_states_mass_mₑ": 3.5, "effective_density_of_conduction_states_at_300_K_per_cm3": 1.6e+20, "conduction_bottom_at": "near k = (0, 0.42, 0.28)", "distance_to_the_next_conduction_band_eV": 1.4, "hole_mass_mₑ": 0.47, "hole_masses_by_direction_mₑ": {"in the ab plane": 0.48, "along c": 0.45}, "hole_density_of_states_mass_mₑ": 0.44, "effective_density_of_valence_states_at_300_K_per_cm3": 7.3e+18, "valence_top_at": "Γ", "distance_to_the_next_valence_band_eV": 1.16}, "structure": {"cell": {"a": 3.432, "c": 25.365}, "sites": [["Zr", "3a", 0, 0, 0], ["Zr", "6c", 0, 0, 0.222], ["N", "6c", 0, 0, 0.1321], ["N", "6c", 0, 0, 0.3782]], "relaxed_in": "r²SCAN", "starting_structure": "a calculated one from the Materials Project"}, "ground_state": {"method": "r²SCAN", "program": "dft", "energy_above_hull_meV_per_atom": 51, "magnetic_order": "none"}, "notes_on_the_results": {"notes": ["The remaining notes are on the crystal's structure and ground state.", "The crystal lies 51 meV per atom above another structure of this formula, one from the Materials Project in space group Pnma."]}, "run_times": {"this_property": ["r²SCAN single point with band energies, 6 runs (7 atoms, 121 k-points): from 4 s (bands at 1 k-point) to 12 s (bands at 274 k-points) on 4 vCPUs (AMD EPYC), summing to 56 s.", "BoltzTraP2, band interpolation and Boltzmann transport (7 atoms, 3 bands, 575 irreducible k-points): 9 s on 4 vCPUs (AMD EPYC).", "Together these used 4.3 vCPU-minutes."]}}